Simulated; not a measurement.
{"material": "ScH₂ on Cd₂SeTe(001)", "family": "metallic compounds on III–V and II–VI semiconductors", "design": {"semiconductor": "Cd2SeTe", "face": "(001)", "contact": "ScH2"}, "name": "ScH₂ on Cd₂SeTe(001)", "semiconductor": "Cd2SeTe", "semiconductor_face": "(001)", "contact": "ScH2", "contact_structure": "relaxed from COD 9009038", "contact_space_group": "Fm-3m", "spin": "none, so any magnetic order is left out", "terminating_element": null, "segregated_element": null, "method": "Periodic cells of alternating semiconductor and contact, each with two interfaces and its own orientation of the contact, which takes the strain. The learned potential PET-MAD chose each cell's endings and arrangement. Our DFT code then relaxed all but the semiconductor's middle in r²SCAN (PAW, 480 eV). A barrier joins r²SCAN's Fermi level to the bulk's HSE06 band edges through the electrostatic potential in that middle, with spin–orbit coupling in the valence edge. It and the interface energy are means of the cell's two interfaces. The interface energy is against the bulk semiconductor and the strained contact, whose strain energy is the learned potential's, at the chemical potentials given, which are in the middle of any range that is left free, and against the pure element for any added atoms. That with no reservoir has each cell at the potentials that favour it least, of those that the two crystals allow with the difference between the two mixed elements held as given. A relaxation has settled once its forces are under 0.12 eV/Å and the next step promises under 0.03 eV, or once they are under 0.35 eV/Å and two steps have gained under 0.03 eV.", "check_against_measurements": {"summary": "This method failed its comparison with measurements on such contacts. Against 47 published barriers of cleanly laid contacts on III–V crystals, nearly all pure metals and two on an antimony-covered face, it was 0.30 eV off (root mean square), and 0.19 eV too low on average. The difference between two contacts on one crystal was 0.22 eV off, which is worse than the 0.17 eV of predicting none, though the difference between two semiconductors under one metal did beat that. These compounds, the ordered alloys and interface energies are unchecked. So these values are this method's, and aren't known to be a real contact's.", "properties": {}}, "notes": ["every interface is clean and at 0 K; the search lets the outer 3 to 4 Å of each crystal mix, which for a reactive metal can take up most or all of the contact, as that may be only 11 Å thick", "the search is short and can miss the lowest arrangement, and the barriers have no image lowering or band bending", "the k-mesh is shifted to leave out the zone's centre, so states at a band's very edge aren't sampled; a negative barrier means that the Fermi level lies in the band, and its size is rough", "VASP supplied the band edges' small steps from the k-mesh to the true extrema, and the spin–orbit shift", "the two mixed elements' chemical potentials differ as the energies of formation of CdSe and CdTe do, or as nearly as the contact allows", "Cd₂SeTe is an ordered crystal, which stands for the alloy with equal parts", "a parent compound's calculated gap is 0.2 to 0.4 eV too narrow, so this crystal's is probably narrower than the real alloy's", "the comparison with measurements above has no II–VI crystal; in a separate one, electron barriers on ZnS, ZnTe and CdTe were nearly 0.4 eV too low"], "caution": "Some of these results are doubtful; see the notes after them.", "electron_barrier_eV": -0.07, "hole_barrier_eV": 1.17, "hse06_band_gap_eV": 1.1, "interface_energy_J_per_m2": -0.62, "interface_energy_with_no_reservoir_J_per_m2": 0.55, "values_are": "means over the cells", "cells_without_a_result": 0, "barrier_standard_error_eV": 0.14, "barrier_standard_error_is": "from the 0.14 eV by which such a contact's cells usually scatter", "chemical_potentials_against_the_elements_eV": {"Cd": -0.55, "Se": -0.95, "Te": -0.55, "Sc": -1.14, "H": -0.57}, "cells": [{"contact_face": "(100)", "contact_strains_percent": [-0.4, -0.4], "area_angstrom2": 101.3, "formula": "H90Cd40Sc54Se28Te20", "electron_barrier_eV": -0.07, "hole_barrier_eV": 1.17, "interface_energy_J_per_m2": -0.62, "rough_electron_barriers_at_the_semiconductors_upper_and_lower_faces_from_the_field_in_its_middle_eV": [-0.21, 0.07], "depth_of_the_deepest_atom_whose_bonding_differs_from_the_bulks_angstrom": 3.4, "k_mesh": [4, 4, 1], "largest_force_eV_per_angstrom": 0.073, "relaxation_settled": true, "thickest_mixed_layer_angstrom": 0.0, "contact_atoms": 144, "contact_atoms_over_3.6_angstrom_from_the_semiconductors": 91, "structure_from_the_learned_potential": {"lattice_angstrom": [[-9.0, 4.501, 0.0], [-4.5, -9.002, 0.0], [-4.283, 1.8, 40.613]], "species": ["Sc", "Sc", "Sc", "Sc", "Sc", "Sc", "Sc", "Sc", "Sc", "H", "H", "H", "H", "H", "H", "H", "H", "H", "H", "H", "H", "H", "H", "H", "H", "H", "H", "Sc", "Sc", "Sc", "Sc", "Sc", "Sc", "Sc", "Sc", "Sc", "Se", "Se", "Se", "Se", "Se", "Se", "Cd", "Cd", "Cd", "Cd", "Cd", "Te", "Te", "Te", "Te", "Te", "Cd", "Cd", "Cd", "Cd", "Cd", "Se", "Se", "Se", "Se", "Se", "Cd", "Cd", "Cd", "Cd", "Cd", "Te", "Te", "Te", "Te", "Te", "Cd", "Cd", "Cd", "Cd", "Cd", "Se", "Se", "Se", "Se", "Se", "Cd", "Cd", "Cd", "Cd", "Cd", "Te", "Te", "Te", "Te", "Te", "Cd", "Cd", "Cd", "Cd", "Cd", "Se", "Se", "Se", "Se", "Se", "Cd", "Cd", "Cd", "Cd", "Cd", "Te", "Te", "Te", "Te", "Te", "Cd", "Cd", "Cd", "Cd", "Cd", "Se", "Se", "Se", "Se", "Se", "Se", "Se", "Sc", "Sc", "Sc", "Sc", "Sc", "Sc", "Sc", "Sc", "Sc", "H", "H", "H", "H", "H", "H", "H", "H", "H", "H", "H", "H", "H", "H", "H", "H", "H", "H", "Sc", "Sc", "Sc", "Sc", "Sc", "Sc", "Sc", "Sc", "Sc", "H", "H", "H", "H", "H", "H", "H", "H", "H", "H", "H", "H", "H", "H", "H", "H", "H", "H", "Sc", "Sc", "Sc", "Sc", "Sc", "Sc", "Sc", "Sc", "Sc", "H", "H", "H", "H", "H", "H", "H", "H", "H", "H", "H", "H", "H", "H", "H", "H", "H", "H", "Sc", "Sc", "Sc", "Sc", "Sc", "Sc", "Sc", "Sc", "Sc", "H", "H", "H", "H", "H", "H", "H", "H", "H", "H", "H", "H", "H", "H", "H", "H", "H", "H"], "cartesian_positions_angstrom": [[-2.382, -4.16, -18.102], [-9.881, -4.165, -18.1], [-6.879, -5.663, -18.097], [-0.879, -1.158, -18.096], [-3.889, 0.338, -18.085], [-3.89, -7.163, -18.064], [-8.387, -1.159, -18.041], [-5.382, -2.658, -18.048], [-6.881, 1.839, -18.032], [-11.37, -3.417, -16.898], [-4.648, -8.68, -16.884], [-3.118, -5.64, -16.877], [-5.409, -6.404, -16.875], [-2.384, -0.414, -16.859], [-1.634, -2.667, -16.86], [-8.37, -4.938, -16.858], [-9.136, -2.663, -16.849], [-4.638, -1.174, -16.838], [-8.375, 2.58, -16.837], [-6.129, -4.164, -16.84], [-10.616, -5.681, -16.833], [-9.895, -0.404, -16.823], [-3.87, -3.406, -16.833], [-7.637, -7.157, -16.833], [-5.391, 1.105, -16.821], [-6.888, -1.913, -16.823], [-7.646, 0.347, -16.812], [-6.178, -0.408, -15.647], [-7.637, -3.414, -15.668], [-9.132, 1.087, -15.636], [-12.112, -4.911, -15.648], [-3.113, -1.915, -15.651], [-10.636, -1.919, -15.64], [-4.615, -4.904, -15.648], [-9.122, -6.405, -15.597], [-6.15, -7.918, -15.581], [-3.877, -7.165, -14.509], [-0.829, -1.174, -14.34], [-9.88, -4.155, -14.33], [-3.974, 0.272, -14.287], [-6.824, -5.578, -14.294], [-2.388, -4.157, -14.226], [-8.219, -1.164, -13.495], [-5.619, -2.496, -13.514], [-7.006, 1.639, -13.313], [-2.102, -2.651, -11.878], [-6.77, -6.57, -11.635], [-9.272, -2.146, -11.101], [-4.177, -6.743, -11.006], [-4.881, 2.267, -11.041], [-4.632, -2.331, -10.884], [-8.629, 2.189, -10.851], [-9.046, -4.395, -9.409], [-4.454, -8.92, -9.268], [-4.531, 0.082, -9.292], [-8.94, -0.141, -9.236], [-4.514, -4.666, -9.167], [-11.216, -4.489, -7.794], [-11.227, 0.014, -7.788], [-6.828, -4.511, -7.845], [-6.72, -0.017, -7.764], [-2.254, -0.002, -7.868], [-6.75, 2.25, -6.324], [-11.251, -2.25, -6.324], [-6.75, -6.751, -6.324], [-6.75, -2.25, -6.324], [-2.25, -2.25, -6.324], [-4.5, 2.25, -4.631], [-9.0, -2.25, -4.631], [-4.5, -6.751, -4.631], [-4.5, -2.25, -4.631], [-9.0, 2.25, -4.631], [-9.0, -4.501, -2.94], [-9.0, 0.0, -2.94], [-4.5, -4.501, -2.94], [-4.5, 0.0, -2.94], [0.0, 0.0, -2.94], [-11.251, -4.501, -1.47], [-11.251, 0.0, -1.47], [-6.75, -4.501, -1.47], [-6.75, 0.0, -1.47], [-2.25, 0.0, -1.47], [-6.75, 2.25, 0.0], [-11.251, -2.25, 0.0], [-6.75, -6.751, 0.0], [-6.75, -2.25, 0.0], [-2.25, -2.25, 0.0], [-4.5, 2.25, 1.693], [-9.0, -2.25, 1.693], [-4.5, -6.751, 1.693], [-4.5, -2.25, 1.693], [-9.0, 2.25, 1.693], [-9.0, -4.501, 3.384], [-9.0, 0.0, 3.384], [-4.5, -4.501, 3.384], [-4.5, 0.0, 3.384], [0.0, 0.0, 3.384], [-11.251, -4.501, 4.854], [-11.251, 0.0, 4.854], [-6.75, -4.501, 4.854], [-6.75, 0.0, 4.854], [-2.25, 0.0, 4.854], [-6.75, 2.25, 6.324], [-11.251, -2.25, 6.324], [-6.75, -6.751, 6.324], [-6.75, -2.25, 6.324], [-2.25, -2.25, 6.324], [-4.485, 2.143, 8.045], [-9.028, -1.928, 7.987], [-4.512, -7.132, 8.052], [-4.504, -2.277, 8.015], [-8.97, 2.41, 8.117], [-5.543, -0.106, 9.59], [-9.113, -4.381, 9.203], [-4.579, -4.727, 9.276], [-8.232, 0.267, 9.862], [0.026, -0.142, 10.431], [-10.314, 1.384, 11.605], [-6.034, 2.915, 11.608], [-2.878, 1.371, 11.629], [-2.923, -6.128, 11.605], [-5.913, -4.59, 11.642], [-8.884, -3.074, 11.685], [-4.441, -1.572, 11.766], [-2.138, -0.837, 12.933], [-5.162, -6.864, 12.937], [-8.176, -5.375, 12.91], [-3.646, -3.874, 12.929], [-5.17, 0.678, 12.953], [-11.197, -3.844, 12.942], [-8.18, 2.172, 13.002], [-9.686, -0.854, 12.976], [-6.662, -2.363, 12.985], [-6.673, 1.398, 14.147], [-1.406, 0.644, 14.156], [-3.674, -7.607, 14.152], [-0.67, -1.584, 14.163], [-8.172, -1.604, 14.141], [-8.917, 0.64, 14.152], [-5.931, -0.837, 14.15], [-7.432, 3.671, 14.168], [-2.899, -2.362, 14.167], [-6.663, -6.096, 14.168], [-4.417, 2.154, 14.172], [-9.671, -4.607, 14.167], [-4.421, -5.358, 14.177], [-3.657, -0.089, 14.187], [-7.408, -3.883, 14.175], [-10.431, -2.361, 14.181], [-2.172, -4.613, 14.183], [-5.165, -3.134, 14.185], [-7.418, -0.103, 15.342], [0.08, -0.095, 15.364], [-4.414, -1.604, 15.394], [-8.918, -3.106, 15.412], [-2.912, 1.396, 15.413], [-5.922, 2.901, 15.414], [-1.418, -3.103, 15.421], [-2.924, -6.11, 15.422], [-5.916, -4.611, 15.422], [-1.418, 0.643, 16.572], [-4.416, -5.356, 16.581], [-2.921, -2.355, 16.574], [-7.421, 3.648, 16.572], [-10.416, -2.358, 16.576], [-8.913, 0.641, 16.569], [-4.417, 2.145, 16.573], [-7.418, -3.859, 16.574], [-5.916, -0.855, 16.562], [-6.669, 1.389, 16.567], [-9.667, -4.607, 16.574], [-8.167, -1.605, 16.566], [-3.667, -0.11, 16.572], [-6.669, -6.11, 16.578], [-5.162, -3.107, 16.574], [-0.667, -1.602, 16.572], [-3.669, -7.612, 16.576], [-2.169, -4.609, 16.58], [-11.168, -3.857, 17.776], [-9.666, -0.856, 17.774], [-8.169, 2.144, 17.77], [-8.168, -5.358, 17.776], [-6.667, -2.354, 17.77], [-5.168, 0.643, 17.771], [-5.167, -6.859, 17.778], [-3.666, -3.856, 17.78], [-2.167, -0.857, 17.775], [-3.666, -7.611, 18.968], [-2.164, -4.608, 18.976], [-0.668, -1.61, 18.97], [-9.666, -4.609, 18.967], [-8.166, -1.607, 18.965], [-6.669, 1.389, 18.962], [-6.668, -6.11, 18.97], [-5.166, -3.107, 18.97], [-3.667, -0.111, 18.969], [-4.416, 2.138, 18.968], [-7.416, -3.859, 18.968], [-5.916, -0.86, 18.964], [-1.416, 0.636, 18.969], [-4.414, -5.36, 18.973], [-2.915, -2.36, 18.977], [-7.421, 3.64, 18.965], [-10.416, -2.358, 18.971], [-8.918, 0.641, 18.97], [-8.916, -3.108, 20.161], [-7.418, -0.108, 20.161], [-5.918, 2.891, 20.158], [-5.916, -4.609, 20.162], [-4.414, -1.61, 20.167], [-2.916, 1.39, 20.162], [-2.915, -6.108, 20.167], [-1.418, -3.108, 20.173], [0.082, -0.111, 20.163], [-10.413, -2.359, 21.364], [-8.917, 0.638, 21.368], [-7.416, 3.635, 21.362], [-7.419, -3.869, 21.358], [-5.915, -0.858, 21.354], [-4.416, 2.144, 21.358], [-4.417, -5.359, 21.363], [-2.917, -2.36, 21.377], [-1.417, 0.634, 21.366], [-6.671, -6.112, 21.358], [-5.163, -3.116, 21.365], [-3.66, -0.113, 21.367], [-3.665, -7.616, 21.356], [-2.168, -4.612, 21.376], [-0.669, -1.61, 21.372], [-9.662, -4.617, 21.358], [-8.17, -1.609, 21.362], [-6.667, 1.392, 21.36]]}, "structure_relaxed_in_r2scan": {"lattice_angstrom": [[-9.0, 4.501, 0.0], [-4.5, -9.002, 0.0], [-4.291, 1.801, 40.577]], "species": ["Sc", "Sc", "Sc", "Sc", "Sc", "Sc", "Sc", "Sc", "Sc", "H", "H", "H", "H", "H", "H", "H", "H", "H", "H", "H", "H", "H", "H", "H", "H", "H", "H", "Sc", "Sc", "Sc", "Sc", "Sc", "Sc", "Sc", "Sc", "Sc", "Se", "Se", "Se", "Se", "Se", "Se", "Cd", "Cd", "Cd", "Cd", "Cd", "Te", "Te", "Te", "Te", "Te", "Cd", "Cd", "Cd", "Cd", "Cd", "Se", "Se", "Se", "Se", "Se", "Cd", "Cd", "Cd", "Cd", "Cd", "Te", "Te", "Te", "Te", "Te", "Cd", "Cd", "Cd", "Cd", "Cd", "Se", "Se", "Se", "Se", "Se", "Cd", "Cd", "Cd", "Cd", "Cd", "Te", "Te", "Te", "Te", "Te", "Cd", "Cd", "Cd", "Cd", "Cd", "Se", "Se", "Se", "Se", "Se", "Cd", "Cd", "Cd", "Cd", "Cd", "Te", "Te", "Te", "Te", "Te", "Cd", "Cd", "Cd", "Cd", "Cd", "Se", "Se", "Se", "Se", "Se", "Se", "Se", "Sc", "Sc", "Sc", "Sc", "Sc", "Sc", "Sc", "Sc", "Sc", "H", "H", "H", "H", "H", "H", "H", "H", "H", "H", "H", "H", "H", "H", "H", "H", "H", "H", "Sc", "Sc", "Sc", "Sc", "Sc", "Sc", "Sc", "Sc", "Sc", "H", "H", "H", "H", "H", "H", "H", "H", "H", "H", "H", "H", "H", "H", "H", "H", "H", "H", "Sc", "Sc", "Sc", "Sc", "Sc", "Sc", "Sc", "Sc", "Sc", "H", "H", "H", "H", "H", "H", "H", "H", "H", "H", "H", "H", "H", "H", "H", "H", "H", "H", "Sc", "Sc", "Sc", "Sc", "Sc", "Sc", "Sc", "Sc", "Sc", "H", "H", "H", "H", "H", "H", "H", "H", "H", "H", "H", "H", "H", "H", "H", "H", "H", "H"], "cartesian_positions_angstrom": [[-2.376, -4.16, -18.112], [-9.876, -4.162, -18.1], [-6.874, -5.659, -18.109], [-0.875, -1.158, -18.106], [-3.881, 0.34, -18.092], [-3.88, -7.16, -18.095], [-8.384, -1.161, -18.027], [-5.374, -2.66, -18.035], [-6.875, 1.843, -18.025], [-11.372, -3.407, -16.895], [-4.647, -8.664, -16.873], [-3.104, -5.64, -16.868], [-5.402, -6.415, -16.862], [-2.372, -0.401, -16.847], [-1.628, -2.664, -16.848], [-8.36, -4.942, -16.847], [-9.132, -2.653, -16.833], [-4.643, -1.175, -16.812], [-8.365, 2.577, -16.822], [-6.121, -4.153, -16.822], [-10.618, -5.683, -16.822], [-9.89, -0.401, -16.809], [-3.865, -3.4, -16.819], [-7.619, -7.155, -16.819], [-5.393, 1.105, -16.798], [-6.882, -1.906, -16.808], [-7.64, 0.348, -16.803], [-6.191, -0.412, -15.636], [-7.629, -3.409, -15.684], [-9.125, 1.09, -15.656], [-12.122, -4.89, -15.698], [-3.105, -1.906, -15.68], [-10.648, -1.921, -15.676], [-4.603, -4.921, -15.697], [-9.109, -6.407, -15.651], [-6.124, -7.91, -15.627], [-3.867, -7.165, -14.476], [-0.811, -1.173, -14.347], [-9.889, -4.185, -14.372], [-3.974, 0.275, -14.292], [-6.807, -5.568, -14.296], [-2.399, -4.139, -14.246], [-8.198, -1.16, -13.49], [-5.655, -2.514, -13.522], [-7.028, 1.572, -13.277], [-2.098, -2.687, -11.888], [-6.762, -6.57, -11.69], [-9.29, -2.14, -11.07], [-4.185, -6.745, -10.954], [-4.881, 2.26, -11.047], [-4.624, -2.336, -10.892], [-8.651, 2.229, -10.817], [-9.052, -4.399, -9.41], [-4.476, -8.914, -9.22], [-4.526, 0.079, -9.296], [-8.931, -0.118, -9.235], [-4.516, -4.655, -9.142], [-11.211, -4.49, -7.767], [-11.221, 0.016, -7.762], [-6.836, -4.507, -7.82], [-6.71, -0.018, -7.745], [-2.273, 0.001, -7.829], [-6.75, 2.25, -6.324], [-11.251, -2.25, -6.324], [-6.75, -6.751, -6.324], [-6.75, -2.25, -6.324], [-2.25, -2.25, -6.324], [-4.5, 2.25, -4.631], [-9.0, -2.25, -4.631], [-4.5, -6.751, -4.631], [-4.5, -2.25, -4.631], [-9.0, 2.25, -4.631], [-9.0, -4.501, -2.94], [-9.0, 0.0, -2.94], [-4.5, -4.501, -2.94], [-4.5, 0.0, -2.94], [0.0, 0.0, -2.94], [-11.251, -4.501, -1.47], [-11.251, 0.0, -1.47], [-6.75, -4.501, -1.47], [-6.75, 0.0, -1.47], [-2.25, 0.0, -1.47], [-6.75, 2.25, 0.0], [-11.251, -2.25, 0.0], [-6.75, -6.751, 0.0], [-6.75, -2.25, 0.0], [-2.25, -2.25, 0.0], [-4.5, 2.25, 1.693], [-9.0, -2.25, 1.693], [-4.5, -6.751, 1.693], [-4.5, -2.25, 1.693], [-9.0, 2.25, 1.693], [-9.0, -4.501, 3.384], [-9.0, 0.0, 3.384], [-4.5, -4.501, 3.384], [-4.5, 0.0, 3.384], [0.0, 0.0, 3.384], [-11.251, -4.501, 4.854], [-11.251, 0.0, 4.854], [-6.75, -4.501, 4.854], [-6.75, 0.0, 4.854], [-2.25, 0.0, 4.854], [-6.75, 2.25, 6.324], [-11.251, -2.25, 6.324], [-6.75, -6.751, 6.324], [-6.75, -2.25, 6.324], [-2.25, -2.25, 6.324], [-4.475, 2.181, 8.037], [-9.026, -1.922, 7.972], [-4.508, -7.14, 8.054], [-4.498, -2.27, 8.0], [-8.98, 2.433, 8.103], [-5.523, -0.089, 9.597], [-9.092, -4.356, 9.243], [-4.634, -4.721, 9.274], [-8.198, 0.29, 9.863], [0.01, -0.141, 10.504], [-10.298, 1.38, 11.617], [-6.045, 2.899, 11.628], [-2.862, 1.36, 11.629], [-2.939, -6.155, 11.634], [-5.912, -4.595, 11.657], [-8.871, -3.062, 11.698], [-4.47, -1.576, 11.76], [-2.158, -0.839, 12.981], [-5.17, -6.866, 12.982], [-8.174, -5.38, 12.948], [-3.656, -3.881, 12.972], [-5.182, 0.662, 12.978], [-11.186, -3.853, 12.999], [-8.183, 2.16, 13.05], [-9.683, -0.858, 13.024], [-6.66, -2.37, 13.056], [-6.671, 1.394, 14.166], [-1.402, 0.633, 14.15], [-3.683, -7.621, 14.151], [-0.672, -1.58, 14.165], [-8.178, -1.609, 14.156], [-8.919, 0.643, 14.174], [-5.924, -0.828, 14.174], [-7.444, 3.671, 14.166], [-2.904, -2.364, 14.155], [-6.67, -6.099, 14.162], [-4.42, 2.149, 14.167], [-9.666, -4.613, 14.167], [-4.423, -5.356, 14.171], [-3.666, -0.087, 14.184], [-7.41, -3.894, 14.174], [-10.428, -2.365, 14.18], [-2.177, -4.614, 14.183], [-5.154, -3.137, 14.185], [-7.422, -0.107, 15.342], [0.078, -0.099, 15.381], [-4.414, -1.609, 15.435], [-8.922, -3.109, 15.438], [-2.913, 1.393, 15.434], [-5.922, 2.904, 15.442], [-1.422, -3.109, 15.45], [-2.922, -6.112, 15.446], [-5.916, -4.614, 15.444], [-1.415, 0.641, 16.576], [-4.417, -5.359, 16.585], [-2.923, -2.357, 16.579], [-7.426, 3.648, 16.578], [-10.418, -2.359, 16.582], [-8.91, 0.638, 16.573], [-4.42, 2.141, 16.57], [-7.422, -3.861, 16.578], [-5.922, -0.85, 16.563], [-6.668, 1.387, 16.566], [-9.667, -4.608, 16.581], [-8.165, -1.6, 16.572], [-3.671, -0.104, 16.573], [-6.672, -6.11, 16.58], [-5.164, -3.109, 16.58], [-0.666, -1.597, 16.573], [-3.674, -7.616, 16.578], [-2.172, -4.611, 16.58], [-11.17, -3.856, 17.776], [-9.668, -0.858, 17.768], [-8.17, 2.144, 17.777], [-8.167, -5.358, 17.783], [-6.666, -2.358, 17.766], [-5.168, 0.641, 17.784], [-5.168, -6.858, 17.776], [-3.67, -3.858, 17.774], [-2.17, -0.858, 17.768], [-3.672, -7.614, 18.959], [-2.166, -4.608, 18.976], [-0.672, -1.603, 18.961], [-9.668, -4.607, 18.958], [-8.168, -1.599, 18.957], [-6.675, 1.382, 18.949], [-6.669, -6.11, 18.963], [-5.165, -3.109, 18.966], [-3.662, -0.112, 18.964], [-4.416, 2.142, 18.958], [-7.418, -3.856, 18.959], [-5.926, -0.856, 18.952], [-1.414, 0.633, 18.962], [-4.414, -5.356, 18.968], [-2.916, -2.358, 18.976], [-7.427, 3.646, 18.953], [-10.416, -2.352, 18.965], [-8.916, 0.635, 18.96], [-8.92, -3.108, 20.147], [-7.419, -0.105, 20.151], [-5.92, 2.892, 20.134], [-5.918, -4.609, 20.141], [-4.417, -1.607, 20.144], [-2.92, 1.39, 20.142], [-2.917, -6.11, 20.149], [-1.417, -3.108, 20.148], [0.083, -0.111, 20.158], [-10.413, -2.35, 21.346], [-8.926, 0.637, 21.354], [-7.417, 3.637, 21.348], [-7.417, -3.861, 21.335], [-5.915, -0.86, 21.333], [-4.42, 2.145, 21.338], [-4.416, -5.352, 21.348], [-2.918, -2.361, 21.362], [-1.422, 0.632, 21.349], [-6.667, -6.111, 21.339], [-5.158, -3.115, 21.346], [-3.656, -0.113, 21.35], [-3.668, -7.609, 21.336], [-2.17, -4.605, 21.365], [-0.678, -1.609, 21.358], [-9.669, -4.614, 21.334], [-8.176, -1.603, 21.344], [-6.67, 1.398, 21.348]]}}], "notes_on_the_results": {"notes": ["in cell 1 the two interfaces together are rich in the semiconductor's anions, as the search could choose among a face's endings and add atoms; a real contact with fewer to draw on could have another barrier", "at electron barriers under 0.14 eV the Fermi level is inside r²SCAN's own conduction band, whose electrons may hold the barrier up", "a negative interface energy may mean that the two crystals gain by reacting, or may come from where a free chemical potential was put in its range. The barrier is that of the arrangements found, and another search could give a different one", "the search could add or remove atoms at the chemical potentials given, as if from a reservoir, and the interface energy includes what that gained; had the two crystals been their only source, with pure elements left over or the alloy's proportions shifted, the same cells would give 0.55 J/m², or less if those elements reacted in turn", "along (001) this ordered alloy is a stack of pure planes, and the search tried only three of each face's four endings, so which parent compound's layer meets the contact, and a surplus of up to a plane, may come from that limit or from only a slight preference"]}, "run_times": ["structure search with the learned potential PET-MAD, 3 runs (100 to 232 atoms): 455 to 1,792 s each on 16 vCPUs (AMD EPYC, Intel Xeon).", "r²SCAN relaxation in our DFT code (232 atoms): 212 s on 60 vCPUs (Intel Xeon).", "r²SCAN single point in our DFT code (232 atoms): 631 s on 60 vCPUs (AMD EPYC)."]}